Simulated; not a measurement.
{"fragment": "NH3", "formula": "H3N", "face": "Mo₅Si₃(110)", "about": "Part of a network of reactions for the thermal atomic layer deposition of Mo5Si3 on itself. The slab was cut from the crystal at rev-vdW-DF2's lattice (a = 9.661, c = 4.905 Å), and is 6.8 Å thick, with its lowest 39% of atoms held and Si outermost. In rev-vdW-DF2 it had the lowest surface energy of 18 endings of 3 low-index faces that aren't polar, each in its smallest cell, at chemical potentials midway between those of the film's equilibria with its two neighbouring solids. In rev-vdW-DF2's tests of this slab with Cl, CO and an adatom, a finer k-mesh than the energies' moved an energy of adsorption by up to 0.01 eV (0.7%), a wider cell (where the site was the same) by 0.010 eV (0.5%), and more held layers by 0.11 eV (5.8%), where the percentages are of those energies' mean size.", "method": "Plane-wave PAW DFT. rev-vdW-DF2 made the structures and vibrations, from starts that learned potentials proposed, and r²SCAN+rVV10, optB88-vdW and RPBE are single points on those structures. optB88-vdW is close kin to rev-vdW-DF2, so their agreement shows little, and RPBE has no dispersion, so it binds large fragments too weakly. A star marks what is adsorbed. Each fragment is alone in its cell on a clean face, where a film that grows is crowded and rough. Energies are electronic, with no zero-point energy unless they say so. The slab is Mo30Si24, with its lowest 21 atoms held, in a cell of 1.01 nm² by 22.5 Å, with a dipole correction. Its k-mesh is 2×2 shifted for structures and 3×3 for energies, which are extrapolated from a Gaussian smearing of 0.2 eV. Each energy had a search for lower electronic states. rev-vdW-DF2's also tested for a magnet, and the other methods have spin only where it found one. Free molecules and solids were relaxed in rev-vdW-DF2 too, in cells and meshes of their own, and each method has one cutoff for them and the slab. Atoms count as bonded within 1.22 times the sum of their covalent radii plus 0.1 Å, and hollows of different stacking aren't told apart. Wavenumbers are with the slab held still, so by the reduced mass the stretch of a bond to one of its atoms is too low, by up to about half where that atom is much the lighter.", "search": "The learned potential PET-MAD relaxed 32 starts, which were made by docking it at random sites. It then tried 16 changes to the lowest. Another learned potential relaxed 96 more starts. DFT relaxed 2 of the proposed structures.", "known_errors": ["Against 9 binding energies of H, O and small molecules on Ru, Rh and Ir, derived from measurements, the mean absolute error was 0.33 eV (29% of the mean size) in rev-vdW-DF2, 0.49 (43%) in r²SCAN+rVV10, 0.33 (29%) in optB88-vdW and 0.29 (25%) in RPBE. In rev-vdW-DF2, all of them were too strong. RPBE's error is mostly that of NH₃ and two alkanes, which it binds too weakly or not at all. In rev-vdW-DF2, 7 differences between them of over 0.2 eV (0.61 on average) were 25% off, and 100% had the right sign. So rev-vdW-DF2 missed our pass mark (0.2 eV and 25%, with differences under 50% off and 85% right in sign). Trends between faces are barely tested. No measured case had a halogen, a precursor or a large ligand, or was on Mo or a compound.", "A random 75 early fragments were searched again, about three times as hard and from another seed. In rev-vdW-DF2 that found a state over 0.1 eV lower (3% of a mean formation energy) in 6 of them, by at most 0.8 eV. The larger ones among them had had about 50 to 65 starts on PET-MAD, where later ones have 112."], "adsorption_energy_eV": {"reaction": "NH3(g) → NH3*", "rev-vdW-DF2": -0.92, "r²SCAN+rVV10": -1.01, "optB88-vdW": -0.92, "RPBE": -0.44, "range": "0.57 eV, 69% of their mean size (0.09 eV without RPBE)", "signs": "agree"}, "desorption": {"about": "Whole, by detailed balance with an ideal gas, assuming that every collision sticks with no barrier, on 15 sites a nm². It may react sooner. The adsorbate's atoms vibrate harmonically on a rigid slab, with imaginary modes and those under 50 cm⁻¹ raised to that, which understates the entropy of what is loosely bound.", "°C": [200, 300, 400], "rev-vdW-DF2_zero_point_change_on_adsorbing_eV": 0.11, "free_energy_of_adsorption_at_10_Pa_eV": {"rev-vdW-DF2": [0.23, 0.45, 0.67], "r²SCAN+rVV10": [0.14, 0.36, 0.58], "optB88-vdW": [0.23, 0.45, 0.67], "RPBE": [0.71, 0.93, 1.15]}, "log10_rate_constant_per_s": {"rev-vdW-DF2": [6.7, 8.2, 9.2], "r²SCAN+rVV10": [5.8, 7.4, 8.6], "optB88-vdW": [6.7, 8.2, 9.2], "RPBE": [11.8, 12.4, 12.8], "range": [6.0, 5.0, 4.2], "range_without_RPBE": [0.9, 0.8, 0.6]}}, "in_rev-vdW-DF2": {"bonded": "N to 1 Mo", "bonds_to_the_slab_Å": {"N1–Mo(s)": [2.31]}, "own_bonds_Å": {"N1–H2": 1.03, "N1–H3": 1.03, "N1–H4": 1.03}, "bader_charge_e": 0.07, "bader_charges_e": {"N1": -1.05, "H2": 0.38, "H3": 0.37, "H4": 0.38}, "work_function_eV": {"clean": 4.92, "with_it": 4.21}, "d_band_centre_of_the_bonded_atoms_when_clean_eV": -0.32, "largest_move_of_a_slab_atom_Å": 0.18, "wavenumbers_cm-1": "67 121 169 323 596 608 1181 1573 1578 3290 3395 3419", "structure_Å": "N1 0.00 0.00 1.40; H2 0.05 0.86 1.96; H3 -0.91 -0.44 1.58; H4 0.72 -0.64 1.75; Mo(s) 0.36 0.47 -0.84"}, "run_times": ["a search for a fragment's poses with the learned potential PET-MAD (58 atoms): 68 s on 16 vCPUs (Intel Xeon).", "relaxations with a learned potential, and not DFT (58 atoms): 7 s on one shared H100.", "rev-vdW-DF2 relaxation of a slab, 3 runs (54 to 58 atoms): 20 to 134 s each on 16 vCPUs (AMD EPYC, Intel Xeon).", "rev-vdW-DF2 single point on a slab, with a search for lower electronic states, 3 runs (54 to 58 atoms): 14 to 208 s each on 16 vCPUs (AMD EPYC, Intel Xeon).", "r²SCAN+rVV10 single point on a slab, with a search for lower electronic states, 2 runs (54 to 58 atoms): 105 to 198 s each on 16 vCPUs (Intel Xeon).", "optB88-vdW single point on a slab, with a search for lower electronic states, 2 runs (54 to 58 atoms): 19 to 39 s each on 16 vCPUs (AMD EPYC).", "RPBE single point on a slab, with a search for lower electronic states, 2 runs (54 to 58 atoms): 16 to 31 s each on 16 vCPUs (AMD EPYC, Intel Xeon).", "rev-vdW-DF2 force constants of an adsorbate by finite differences in the DFT code (58 atoms): 269 s on 16 vCPUs (AMD EPYC)."]}